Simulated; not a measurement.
{"formula": "Ca2Fe2O5", "space_group": "Pnma", "property": "relaxed structure and ground state", "method": {"name": "vdW-DF3-opt2", "program": "VASP 6.6.1", "in_general": "The crystal is relaxed with density functional theory in VASP, a plane-wave PAW code, using vdW-DF3-opt2, a nonlocal van der Waals functional, with spin. DFT starts from a learned potential's guess (PET-MAD or PET-OMat) where that lies near the starting structure, and from the starting structure too where the guess goes far. A few collinear magnetic orders are tried wherever a moment survives, and the relaxation keeps the starting symmetry unless such an order lowers it. All this is at 0 K, for perfectly ordered crystals, without zero-point energy, spin–orbit coupling or a Hubbard U. VASP gives the energies, forces and stresses, and our own optimiser moves the atoms and the cell, with the stress corrected for the finite cutoff.", "caveats": ["This functional's exchange is a GGA's, which makes a magnetic insulator's gap far too narrow, or closes it. In our test rev-vdW-DF2 gave NiCl₂ 1.0 eV, where HSE06 gave 4.2."]}, "notes": ["This functional's exchange is a GGA's, which makes a magnetic insulator's gap far too narrow, or closes it. In our test rev-vdW-DF2 gave NiCl₂ 1.0 eV, where HSE06 gave 4.2."], "structure": {"cell": {"a": 5.416, "b": 14.676, "c": 5.535}, "sites": [["Ca", "8d", 0.0316, 0.1097, 0.4823], ["Fe", "4a", 0, 0, 0], ["Fe", "4c", 0.0535, 0.25, 0.9398], ["O", "4c", 0.3959, 0.25, 0.8682], ["O", "8d", 0.0284, 0.6402, 0.9225], ["O", "8d", 0.2241, 0.5192, 0.2746]], "relaxed_in": "vdW-DF3-opt2", "starting_structure": "a measured one from the Crystallography Open Database", "before_relaxation": {"space_group": "Pnma", "cell": {"a": 5.425, "b": 14.784, "c": 5.593}, "sites": [["Ca", "8d", 0.0184, 0.1079, 0.4769], ["Fe", "4a", 0, 0, 0], ["Fe", "4c", 0.0538, 0.25, 0.9346], ["O", "4c", 0.4035, 0.25, 0.8797], ["O", "8d", 0.0267, 0.641, 0.9226], ["O", "8d", 0.2371, 0.5162, 0.2625]]}}, "values": {"volume_Å3_per_atom": 12.22, "density_g_per_cm3": 4.1, "formation_energy_eV_per_atom": -2.284, "band_gap_eV": 0.15, "least_direct_gap_eV": 0.21, "magnetic_order": "antiferromagnetic", "net_spin_moment_μB_per_formula_unit": 0.0, "largest_atomic_spin_moment_μB": 3.42}, "measured": ["Measured at 300 K: a = 5.425 Å, b = 14.784 Å and c = 5.593 Å (Kagomiya et al., Physical Chemistry Chemical Physics, 2017; COD 7229416). The relaxed volume is 1.9% smaller. In the measured cell, the relaxed fractional coordinates put every atom within 0.11 Å of its measured place."], "notes_on_the_results": {"notes": ["Relaxed Ca₂Fe₂O₅: space group Pnma, 36 atoms in the primitive cell, 12.22 Å³ per atom, 4.10 g/cm³", "Neighbours: Ca has 7 O (6 at 2.31 to 2.48 and 1 at 2.89 Å) [1 more O at 3.08 Å]. Fe1 has 6 O (4 at 1.97 and 2 at 2.11 Å) [FeO₆ octahedron]. Fe2 has 4 O (2 at 1.84, 1 at 1.90 and 1 at 1.91 Å) [FeO₄ tetrahedron, angles 105 to 123°]. O1 has 2 Fe at 1.90 and 1.91 Å (129° apart) and 2 Ca at 2.34 Å. O2 has 2 Fe at 1.84 and 2.11 Å and 2 Ca at 2.31 and 2.45 Å. O3 has 2 Fe at 1.97 Å (160° apart) and 4 Ca (3 at 2.34 to 2.48 and 1 at 2.89 Å). The shortest Ca–Fe distance is 3.01 Å, Ca–Ca 3.24 Å and Fe–Fe 3.43 Å.", "Formation energy: −2.284 eV per atom, from fcc Ca (space group Fm-3m), ferromagnetic bcc Fe (space group Im-3m) and O₂ molecules.", "Magnetism: antiferromagnetic, with no net moment. Spins are opposed in all of the Fe2–Fe2 pairs at 3.43 Å and in all of the Fe1–Fe2 pairs at 3.70 Å. The spins form alternating (120) layers, 2.2 Å apart. The pairs that O bridges at over 140° are Fe–O–Fe at 3.87 Å (160°), all opposed. The moments within atomic spheres, whose radii are about 0.4 of each atom's shortest bond and so grow with it, are Fe1 ±3.42, Fe2 ±3.21, O2 ±0.13 μB.", "This is the lowest state found from 43 collinear starts. On one structure close to the final one, rougher runs with fewer k-points give the states these energies in meV per Fe, by the share of pairs that are opposed: this order (all of Fe2–Fe2 at 3.43 Å, all of Fe1–Fe2 at 3.70 Å and all of Fe1–Fe1 at 3.87 Å), −290; none of Fe2–Fe2 at 3.43 Å, all of Fe1–Fe2 at 3.70 Å and none of Fe1–Fe1 at 3.87 Å, −143; half of Fe2–Fe2 at 3.43 Å, half of Fe1–Fe2 at 3.70 Å and half of Fe1–Fe1 at 3.87 Å, −136; parallel, 0. With each relaxed and with the full k-points, this state lies 208 meV per Fe below parallel spins. The list leaves out further states, from −127 up. In the list, the states at −143, −136 and 0 are metals.", "Band gap (vdW-DF3-opt2): 0.15 eV, indirect, from the zone-boundary point k = (0, 0, 0.5) to the zone-boundary point k = (0.5, 0, 0). The least direct gap is 0.21 eV, at the zone-boundary point k = (0, 0, 0.5). Here k is in the reciprocal axes of the conventional cell."]}, "run_times": {"this_calculation": ["The learned potential PET-OMat, first guess at the structure, which DFT may not use (36 atoms): 10 s on 4 vCPUs (AMD EPYC).", "VASP, vdW-DF3-opt2 single point, 47 runs: from 4.5 min (36 atoms, 12 k-points, spin-polarised, light settings) to 53 min (72 atoms, 16 k-points, spin-polarised, light settings) on 32 vCPUs, summing to 9.4 h.", "The learned potential PET-OMat, finite-difference Hessian to precondition DFT's relaxation, 7 runs (36 atoms): 10 to 21 s each on 4 vCPUs, summing to 1.9 min.", "VASP, vdW-DF3-opt2 relaxation, 7 runs (36 atoms, 50 k-points, spin-polarised): from 88 min (8 steps) to 6.5 h (24 steps) on 32 vCPUs, summing to 23 h.", "VASP, vdW-DF3-opt2 single point with band energies (36 atoms, 50 k-points, bands at 168 k-points, spin-polarised): 1.7 h on 32 vCPUs (Intel Xeon).", "Together these used 1080 vCPU-hours."]}}